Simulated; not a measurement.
{"formula": "YW2MoO8", "space_group": "P2/c", "property": "magnetic ground state among collinear orders", "method": {"name": "r²SCAN+U (U = 3 eV on W and 2.7 eV on Mo)", "program": "dft", "known_error": "On oxides and halides with a U in our tests, it told rightly whether a magnet has a net moment or is an antiferromagnet in 158 of 184, missed measured ordered moments by 0.3 μB on average, and gave an order to 10 of 11 that really have none. Its competing phases and elements may have used one too. Put on one zero, their energies agreed within 0.13 meV per atom in nine of ten, but about one magnetic run in fifty ended in another state."}, "notes": ["The moments are spins alone, and a site's is that within a sphere whose radius is about 0.4 of its atom's shortest bond. That holds only a third to three quarters of a 4d or 5d ion's spin.", "The values with spin–orbit coupling rest on a further run, with no atom moved and the spins started along c. All the others leave it out.", "The gap in r²SCAN+U may be too narrow, but a U on Mo or W can also open a gap in a crystal that is really a metal.", "The magnetic orders were compared without spin–orbit coupling, which is strong on W, and can change which is lowest."], "caution": "Some of these results are doubtful; see the notes after them.", "values": {"magnetic_order": "antiferromagnetic", "kind_of_order_is_decided_in_this_method": false, "net_moment_μB_per_formula_unit": 0.0, "site_moments_μB": {"W": [0.41, -0.41], "Mo": [1.7, -1.7]}, "with_spin_orbit": {"sizes_of_spin_moments_μB": {"W": 0.4, "Mo": 1.7}}, "without_it_on_the_same_k_points": {"sizes_of_spin_moments_μB": {"W": 0.41, "Mo": 1.7}}, "list_of_orders": [{"order": "parallel spins", "energy_meV_per_magnetic_atom": 0}, {"order": "the ground state's order (spins opposed in none of the W–W pairs at 3.18 Å, all at 3.25 Å, all of the Mo–W pairs at 3.65 Å and none at 3.80 Å)", "energy_meV_per_magnetic_atom": 0.3}, {"order": "spins opposed in none of the W–W pairs at 3.18 Å, none at 3.25 Å, 1/4 of the Mo–W pairs at 3.65 Å and 1/4 at 3.80 Å", "energy_meV_per_magnetic_atom": 4.7}, {"order": "spins opposed in none of the W–W pairs at 3.18 Å, none at 3.25 Å, none of the Mo–W pairs at 3.65 Å and all at 3.80 Å", "energy_meV_per_magnetic_atom": 8.5}, {"order": "Mo opposed to W (spins opposed in none of the W–W pairs at 3.18 Å, none at 3.25 Å, all of the Mo–W pairs at 3.65 Å and all at 3.80 Å)", "energy_meV_per_magnetic_atom": 23}]}, "structure": {"cell": {"a": 5.288, "b": 5.681, "c": 10.953, "beta": 116.24}, "sites": [["Y", "2e", 0, 0.1771, 0.25], ["W", "4g", 0.2418, 0.3391, 0.9959], ["Mo", "2f", 0.5, 0.834, 0.25], ["O", "4g", 0.1699, 0.3991, 0.6131], ["O", "4g", 0.2487, 0.1208, 0.1239], ["O", "4g", 0.271, 0.1363, 0.8631], ["O", "4g", 0.3282, 0.3861, 0.4073]], "relaxed_in": "r²SCAN+U (U = 3 eV on W and 2.7 eV on Mo)", "starting_structure": "a calculated one from the Materials Project"}, "ground_state": {"method": "r²SCAN+U", "program": "dft", "energy_above_hull_meV_per_atom": 63}, "notes_on_the_results": {"notes": ["The lowest orders lie so close that the rougher and the final runs rank them differently, so the kind of order isn't decided.", "By their coarse meshes of k-points, the list's energies can be several meV off.", "Learned potentials relaxed some other structures of this formula and put them higher, and DFT didn't calculate them, so one may still be lower.", "Spins are parallel out to 3.18 Å, and opposed in all of the W–W pairs at 3.25 Å and in all of the Mo–W pairs at 3.65 Å. The spins form (1 0 −2) layers 1.1 to 2.3 Å apart, three up and three down. The pairs that O bridges at over 140° are Mo–O–W at 3.81 Å (142°), all parallel.", "This is the lowest state found from 24 collinear starts. The list's distances and energies, per W or Mo atom, are from rougher runs with fewer k-points, on the structure relaxed from parallel spins. With the two compared states relaxed and with the full k-points, this state lies 1.4 meV per W or Mo atom below parallel spins. The list leaves out further states, from +7.0 up.", "The electrons with a U may settle in several states, and this is the lowest that a search found in this cell.", "A U works against bonds between atoms of Mo or W, and favours moments in their place: in our tests with r²SCAN, it removed the pairs of MoO₂'s measured structure, and took the real La₂Mo₂O₇ from 9 to 67 meV per atom above the hull. Here such atoms have moments and lie near enough to bond, so those moments, the structure and any gap may be false, and the crystal may seem more stable than it is."]}}